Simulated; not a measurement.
{"formula": "BaTiO3", "space_group": "P4mm", "property": "elastic stiffness", "method": {"name": "r²SCAN, from the stresses under small strains with the atoms relaxed, at 0 K", "program": "dft", "known_error": "In our tests of r²SCAN on semiconductors and insulators without moments, the bulk modulus was typically 6% from the measured one (167 crystals), and the shear modulus 4%, mostly too high (57)."}, "notes": ["The remaining notes are on the crystal's structure and ground state.", "The gap in r²SCAN is typically 20 to 30% too narrow, by our tests."], "caution": "Some of these results are doubtful; see the notes after them.", "structure": {"cell": {"a": 3.972, "c": 4.113}, "sites": [["Ba", "1a", 0, 0, 0], ["Ti", "1b", 0.5, 0.5, 0.4819], ["O", "1b", 0.5, 0.5, 0.0391], ["O", "2c", 0.5, 0, 0.5221]], "relaxed_in": "r²SCAN", "starting_structure": "a measured one from the Crystallography Open Database"}, "values": {"bulk_modulus_GPa": null, "shear_modulus_GPa": null, "young_modulus_GPa": null, "poisson_ratio": null, "elastically_stable": null, "elastic_constants_GPa": null, "density_g_per_cm3": 5.97}, "measured": ["The measured isotropic Poisson's ratio is 0.31, on a polycrystal (quoted by Ogawa, Ferroelectric Materials – Synthesis and Characterization, 2015).", "The measured elastic constants are C₁₁ = 211 GPa, C₁₂ = 107 GPa, C₁₃ = 114 GPa, C₃₃ = 160 GPa and C₄₄ = 56.2 GPa, at constant electric field, at room temperature, by Brillouin scattering, on a single crystal of one domain (Li et al., Eighth International Meeting on Ferroelectricity, 1993).", "The measured elastic constant C₆₆ is 127 GPa, at room temperature, by Brillouin scattering, on a single crystal of one domain (Li et al., Eighth International Meeting on Ferroelectricity, 1993).", "Another published value of the elastic constant C₄₄ is 61.1 GPa (quoted by Wang et al., Journal of Applied Physics, 2010).", "Crystals usually soften as they warm, so a modulus that is measured at room temperature tends to lie below the true one at 0 K.", "Measured: density 5.9 g/cm³ (single crystal, given as specific gravity).", "Measured: density 6000 kg/m³ (tetragonal).", "Measured: density 6 g/cm³ (300 K)."], "ground_state": {"method": "r²SCAN", "program": "dft", "energy_above_hull_meV_per_atom": 0, "magnetic_order": "none"}, "notes_on_the_results": {"notes": ["Two cells with opposite strains lie on average 0.69 meV per atom lower than they would if their stress were linear in the strain, so the stresses give no reliable elastic constants. That happens where the structure is a shallow saddle at 0 K, so that a small strain of either sign tips its atoms off their places.", "A linear fit to the stresses all the same gives, in GPa, C₁₁ = 293, C₁₂ = 110, C₁₃ = 88.5, C₃₃ = 122, C₄₄ = 82.4, C₆₆ = 130 (atoms relaxed under strains of about 1%, x along a and y in the plane of a and b). Hill's mean of those gives a bulk modulus of 129 GPa and a shear modulus of 80.1 GPa. These numbers may be far off, and don't count as results."]}, "run_times": {"this_property": ["r²SCAN relaxation in a fixed cell for the elastic constants, 5 runs (5 atoms, 250 k-points): from 5 s (1 step) to 25 s (8 steps) on 4 vCPUs (AMD EPYC), summing to 77 s."]}}